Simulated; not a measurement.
{"formula": "GdScS3", "space_group": "Pnma", "property": "relaxed structure and ground state", "method": {"name": "PBEsol", "program": "dft", "in_general": "The crystal is relaxed with density functional theory in a plane-wave PAW code, using PBEsol, a GGA functional, with spin. DFT starts from a learned potential's guess (PET-MAD or PET-OMat) where that lies near the starting structure, and from the starting structure too where the guess goes far. A few collinear magnetic orders are tried wherever a moment survives, and the relaxation keeps the starting symmetry unless such an order lowers it. All this is at 0 K, for perfectly ordered crystals, without zero-point energy, spin–orbit coupling, a Hubbard U or long-range dispersion forces."}, "structure": {"cell": {"a": 7.012, "b": 9.373, "c": 6.304}, "sites": [["Gd", "4c", 0.1044, 0.25, 0.4586], ["Sc", "4a", 0, 0, 0], ["S", "4c", 0.4564, 0.25, 0.641], ["S", "8d", 0.1837, 0.5677, 0.6722]], "relaxed_in": "PBEsol", "starting_structure": "a measured one from the Crystallography Open Database", "before_relaxation": {"space_group": "Pnma", "cell": {"a": 7.036, "b": 9.457, "c": 6.383}, "sites": [["Gd", "4c", 0.0985, 0.25, 0.4626], ["Sc", "4a", 0, 0, 0], ["S", "4c", 0.4553, 0.25, 0.6385], ["S", "8d", 0.1849, 0.5669, 0.6752]]}}, "values": {"volume_Å3_per_atom": 20.71, "density_g_per_cm3": 4.78, "formation_energy_eV_per_atom": -2.071, "band_gap_eV": 1.18, "least_direct_gap_eV": 1.21, "magnetic_order": "antiferromagnetic", "net_spin_moment_μB_per_formula_unit": 0.0, "largest_atomic_spin_moment_μB": 6.88}, "measured": ["Measured at an unlisted temperature: a = 7.036 Å, b = 9.457 Å and c = 6.383 Å (Jin et al., Journal of Solid State Chemistry 182, 1075, 2009; COD 1528608). The relaxed volume is 2.5% smaller. In the measured cell, the relaxed fractional coordinates put every atom within 0.05 Å of its measured place."], "notes_on_the_results": {"notes": ["Relaxed GdScS₃: space group Pnma, 20 atoms in the primitive cell, 20.71 Å³ per atom, 4.78 g/cm³", "Neighbours: Gd has 8 S (6 at 2.72 to 2.90 and 2 at 3.32 Å) [1 more S at 3.92 Å]. Sc has 6 S (4 at 2.52 and 2 at 2.55 Å) [ScS₆ octahedron]. S1 has 2 Sc at 2.52 Å and 2 Gd at 2.72 and 2.73 Å. S2 has 2 Sc at 2.52 and 2.55 Å and 3 Gd (1 at 2.77, 1 at 2.90 and 1 at 3.32 Å). The shortest Gd–Sc distance is 3.64 Å.", "Formation energy: −2.071 eV per atom, from hcp Gd (space group P6_3/mmc, antiferromagnetic in PBEsol, unlike the real metal), hcp Sc (space group P6_3/mmc) and orthorhombic S₈ (space group Fddd).", "Magnetism: undecided, since the lowest states are too close to rank with confidence. One has a net moment of 3.5 μB per formula unit, and the results here are for another, which is antiferromagnetic, with no net moment. Spins are opposed in all of the Gd–Gd pairs at 4.38 Å and in none at 4.94 Å. The spins form alternating (001) layers, 3.2 Å apart. The pairs that S bridges at over 140° are Gd–S–Gd at 6.01 Å (150°), all opposed. The moments within atomic spheres, whose radii are about 0.4 of each atom's shortest bond and so grow with it, are Gd ±6.88 μB.", "This is the lowest state found from 13 collinear starts. On the structure relaxed from parallel spins, rougher runs with fewer k-points give the states these energies in meV per Gd, by the share of Gd–Gd pairs that are opposed: this order (all at 4.38 Å, none at 4.94 Å, all at 5.08 Å and all at 6.01 Å), −1.1; all at 4.38 Å, half at 4.94 Å, all at 5.08 Å and half at 6.01 Å, −1.1; all at 4.38 Å, all at 4.94 Å, all at 5.08 Å and none at 6.01 Å, −1.0; none at 4.38 Å, all at 4.94 Å, none at 5.08 Å and all at 6.01 Å, −0.9; parallel, 0. With the full k-points, and relaxed only where that promised a gain, this state lies 1.0 meV per Gd below parallel spins. This order promised next to none, so its structure is the one to which the parallel start relaxed. In the rougher runs, an opposed order at −1.0 meV per Gd has a gap in PBEsol that is 0.16 eV wider than parallel spins'. The list leaves out further states, from −0.9 up.", "Band gap (PBEsol): 1.18 eV, indirect, from Γ to the zone-boundary point k = (0.5, 0, 0.5). The least direct gap is 1.21 eV, at Γ. Here k is in the reciprocal axes of the conventional cell."]}, "run_times": {"this_calculation": ["PBEsol single point, 8 runs (20 atoms, spin-polarised): from 20 s to 37 s (both of those: 24 k-points, light settings) on 4 vCPUs (Intel Xeon), summing to 3.6 min.", "PBEsol single point, 11 runs (spin-polarised): from 10 s to 57 s (both of those: 40 atoms, 12 k-points, light settings) on 16 vCPUs, summing to 6.5 min.", "PBEsol relaxation (20 atoms, 24 k-points, spin-polarised, 5 steps): 12 s on 16 vCPUs (AMD EPYC).", "PBEsol single point with band energies, 2 runs (20 atoms, 96 k-points, spin-polarised): 15 s (bands at 27 k-points) and 24 s (bands at 68 k-points) on 16 vCPUs (AMD EPYC).", "Together these used 2.2 vCPU-hours."]}}